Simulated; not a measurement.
{"formula": "Tl2NpS2Cl2", "space_group": "C2/m", "property": "magnetic ground state among collinear orders", "method": {"name": "r²SCAN+rVV10", "program": "dft", "known_error": "On compounds of Ce, Yb and the actinides in our tests, it told rightly whether a magnet has a net moment or is an antiferromagnet in 29 of 41, and gave moments to 30 of 43 that have no magnetic order."}, "notes": ["The moments are spins alone, and a site's is that within a sphere whose radius is about 0.4 of its atom's shortest bond.", "The values with spin–orbit coupling rest on a further run, with no atom moved and the spins started along c. All the others leave it out. A small change in an actinide's spin doesn't show that the coupling matters little.", "A partly filled 5f shell has several states in r²SCAN, and a calculation can end in one that is up to 0.1 eV per atom above the lowest, with another gap and another ranking of the magnetic orders. An order of the 5f electrons can distort a crystal far more here than it really does: in our tests it strained a cubic one by 3.5%.", "The moments on neptunium are the spins alone, without the orbital moment, which opposes the spin and is usually as large or larger. The real moments on neptunium, and their order, may be quite different, or they may vanish.", "r²SCAN puts the filled 5f levels of neptunium too high and the empty ones too low, so the real gap may be much wider than r²SCAN's.", "With spin–orbit coupling a gap in r²SCAN+rVV10 is usually too narrow, so it needn't be nearer the real one than the gap without."], "caution": "Some of these results are doubtful; see the notes after them.", "values": {"magnetic_order": "antiferromagnetic", "kind_of_order_is_decided_in_this_method": true, "net_moment_μB_per_formula_unit": 0.0, "site_moments_μB": {"Np": [2.88, -2.88]}, "with_spin_orbit": {"sizes_of_spin_moments_μB": {"Np": 2.72}}, "without_it_on_the_same_k_points": {"sizes_of_spin_moments_μB": {"Np": 2.88}}, "list_of_orders": [{"order": "the ground state's order (spins opposed in all of the Np–Np pairs at 5.24 Å, all at 5.29 Å and half at 7.95 Å)", "energy_meV_per_magnetic_atom": -13.7}, {"order": "spins opposed in all of the Np–Np pairs at 5.24 Å, none at 5.29 Å and none at 7.95 Å", "energy_meV_per_magnetic_atom": -7.0}, {"order": "spins opposed in none of the Np–Np pairs at 5.24 Å, all at 5.29 Å and half at 7.95 Å", "energy_meV_per_magnetic_atom": -6.8}, {"order": "spins opposed in all of the Np–Np pairs at 5.24 Å, none at 5.29 Å and all at 7.95 Å", "energy_meV_per_magnetic_atom": -6.5}, {"order": "parallel spins", "energy_meV_per_magnetic_atom": 0}]}, "structure": {"cell": {"a": 14.994, "b": 5.294, "c": 5.243, "beta": 95.85}, "sites": [["Tl", "4i", 0.3651, 0, 0.4509], ["Np", "2a", 0, 0, 0], ["S", "2b", 0, 0.5, 0], ["S", "2c", 0, 0, 0.5], ["Cl", "4i", 0.1761, 0, 0.0511]], "relaxed_in": "r²SCAN+rVV10", "starting_structure": "a calculated one from the Alexandria database"}, "ground_state": {"method": "r²SCAN+rVV10", "program": "dft", "energy_above_hull_meV_per_atom": 67}, "notes_on_the_results": {"notes": ["By their coarse meshes of k-points, the list's energies can be several meV off.", "The crystal's relaxation began in space group I4/mmm with 7 atoms in the primitive cell, and didn't keep that symmetry.", "Spins are opposed in all of the Np–Np pairs at 5.24 Å and in all at 5.29 Å. The spins form alternating (1 1 −1) layers, 3.7 Å apart. In the usual tetragonal axes of the undistorted crystal, they are (110) layers. The pairs that S bridges at over 140° are Np–S–Np at 5.24 Å (180°) and 5.29 Å (180°), all opposed.", "This is the lowest state found from 17 collinear starts. The list's distances and energies, per Np, are from rougher runs with fewer k-points, on one structure close to the final one. With the two compared states relaxed and with the full k-points, this state lies 13.3 meV per Np below parallel spins. The list leaves out further states.", "Parallel spins gain 510 meV per Np on leaving the crystal's symmetry, under which the electrons share a degenerate level's orbitals equally. That comes from filling some of those orbitals rather than others, together with the distortion, and mostly from the filling if the atoms hardly move. The comparison of the orders allows for it.", "Spin–orbit coupling, which the search of orders leaves out, splits an f shell's levels by itself, so the real crystal may gain nothing by distorting."]}}